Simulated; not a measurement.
{"property": "core-level binding energies and their shifts (XPS)", "surface": "bare 4H-SiC(11-20)", "species": "aniline (aniline), adsorbed whole. 2 of its C are each bonded to 1 Si of the surface; 2 of its C are each bonded to 1 C of the surface; its N is bonded to 1 Si of the surface.", "structure_from": "r²SCAN+rVV10 in our DFT code relaxed it, after a search with a learned potential. It's the lowest structure found in which the adsorbate stays whole, and its reactions, which may lead lower, weren't searched for. In that functional it lies at -4.49 eV from the clean slab and the free adsorbate.", "series": ["Core levels after adsorption of aniline on the bare nonpolar faces of hexagonal semiconductors, changing the compound"], "slab": "The slab was cut from the bulk crystal, with 7 atomic layers and a bare, relaxed back. The lowest 3 are held. The best arrangements from annealing with the learned potential PET-MAD-S were at most 0.01 eV lower in DFT. Here its cell has 56 Si, 62 C, N and 7 H in all, on 1.07 nm², which makes 0.93 of the added species per nm².", "definition": "A binding energy is the energy that takes one electron out of that atom's core shell, with the other electrons relaxed and the nuclei held, as in the main line of an X-ray photoelectron spectrum (XPS). It counts from the clean face's vacuum level, with the substrate's own lines held where they are on the clean face, as spectra are aligned in practice. A measured spectrum counts from the sample's Fermi level, and so lies several eV lower, so it's the distances between the lines here, the substrate's included, that compare with one. A shift is this line less the other, so that a positive one is a higher binding energy. Its initial-state part is the change in the depth of the shell's Kohn–Sham level without a hole, and its final-state part is the rest, which is negative where the hole is better screened. Satellites, multiplets and vibrations are left out.", "method": "Plane-wave PAW DFT in VASP 6.6.1, in r²SCAN, HSE06 and PBEsol, all on that one structure, with a cutoff of 450 eV, real-space projectors, Gaussian smearing of 0.05 eV, a shifted 2×2 mesh, and the Coulomb kernel cut off across the vacuum. The PAW files are Si_GW, C, N_GW and H. Each energy is the difference of two self-consistent total energies, with and without the hole (ΔSCF). The hole is spherical and has no spin, and the rest of the core is frozen. The runs have no spin. The electron leaves the slab. Our own classical correction turns the thin slab, with a hole in every cell, into a thick solid with one hole. It treats the hole as a charge in a layered dielectric (after Komsa and Pasquarello, Phys. Rev. Lett. 110, 095505, 2013), whose permittivity is the slab's own answer to a field in r²SCAN. With a hole the bands' fillings are held, with few or no empty bands, so VASP's warnings of too few bands and of their order are expected. The energy is minimised until a step gains under 3 meV, or for at most 16 steps (twice, if those still gain over 30), in PBEsol from the ground state's orbitals, and then in each other functional from the last one's. That aims at the state which grows out of the ground state, though where the hole pulls an empty level down, electrons can drift into it. HSE06 took one point of that mesh, plus r²SCAN's change from there to the whole mesh. Charges are Bader's, from critic2, and count the hole's own. They're only a rough guide to a shift, since a hole makes its atom's basin swell, and the border between two atoms of one element moves easily. So a species' gain of Bader electrons overstates what the hole draws from the slab, most of all where its atom is bonded to the surface. A bond here is a distance within about 0.4 Å of the sum of two covalent radii.", "scale": "The calculation gives only differences, so each functional is made to match one measured line of each element, which no shift depends on: N 1s at 405.52 eV in NH3 gas (as given by Jana and Herbert, 2023); C 1s at 290.84 eV in CH4 gas (as given by Wang and Chong, 2025); Si 2p3/2 at 107.1 eV in SiH4 gas (our estimate from the 107.3 eV that Ozaki et al., 2016 give for Si 2p, which we take for the doublet's centre).", "known_errors": "Our lab check was on bare and ended faces of Si, Ge, diamond and SiC, small organic molecules on Si and Ge, and bare III–V faces. r²SCAN missed 31 measured shifts between two lines of one element in one sample by 0.12 eV on average, or 25% of their mean size (HSE06 by 0.12 eV and PBEsol by 0.14 eV), and by 0.6 at most, and had the right sign in 24 of the 25 of 0.2 eV or more. It missed 6 distances between lines of unlike elements by 0.17 eV on average, or 0.06% (HSE06 by 0.16 eV and PBEsol by 0.24 eV), and by 0.3 at most. In a change of those from one species or surface to another it missed by 0.23 eV, or 25% of the changes' mean size. That met our own marks. On the molecules by which we chose the PAW files, r²SCAN's shifts differed on average from those of all-electron PySCF, whose whole core relaxes, by 0.04 eV for N (1%; 8 molecules; 0.02 eV in the final-state part alone), 0.05 eV for C (1%; 10 molecules; 0.03 eV in the final-state part alone) and 0.18 eV for Si (7%; 6 molecules; 0.11 eV in the final-state part alone). In tests on a few insulators and semiconductors, a line moved by 0.03 eV on average and 0.16 at most with the holes twice as far apart, at the same coverage (21 holes, in PBEsol); by 0.03 eV on average and 0.10 at most with a thicker slab (9 holes, in PBEsol); by 0.01 eV on average and 0.08 at most with a finer k-mesh (15 holes, in PBEsol); by 0.03 eV on average and 0.13 at most with a cutoff of 600 eV and exact projectors (9 holes, in r²SCAN). Between our thin slabs of one compound, the distance of the substrate's own lines from each other varies by up to about 0.4 eV (0.7 in SrTiO₃). No shift of a surface species from a free molecule was checked against measurements, and such a one also has the error of the face's vacuum level. The lines are for this coverage, and include the field of the species in the other cells. In three PBEsol tests outside metals, a quarter of the coverage moved a line by 0.14 to 0.37 eV, or 14 to 27% of the species' change to the vacuum level. A line also depends on its structure: bonds 0.02 Å shorter moved one molecule's Hf 4f by 0.22 eV.", "substrate": {"about": "Its own lines are of a hole on one atom near the clean slab's middle, which is only 5 Å under its outermost atoms, moved by their initial-state shifts to the mean of that element's atoms there.", "binding_energy_eV": {"Si 2p3/2": {"r²SCAN": 105.53, "HSE06": 105.56, "PBEsol": 105.57}, "C 1s": {"r²SCAN": 287.81, "HSE06": 287.9, "PBEsol": 288.1}}, "standard_deviation_of_those_atoms'_levels_in_r²SCAN_eV": {"Si": 0.1, "C": 0.08}, "electronic_permittivity_in_the_slab's_middle_in_r²SCAN": 7.4, "change_of_the_vacuum_level_from_the_clean_face's_in_r²SCAN_eV": -1.16}, "lines": [{"line": "N 1s", "atom": "N1", "which_is": "N in aniline, bonded to 2 H and C, and to Si of the surface", "atoms_like_it_with_itself": 1, "bond_lengths_ang": {"H": [1.02, 1.04], "C": [1.55], "surface Si": [1.98]}, "height_over_the_clean_face's_outermost_heavy_atom_ang": 1.3, "binding_energy_eV": {"r²SCAN": 405.72, "HSE06": 405.79, "PBEsol": 405.72}, "shifts": [{"from": "free aniline's N bonded to 2 H and C", "eV": {"r²SCAN": 0.44, "HSE06": 0.51, "PBEsol": 0.41}, "initial-state_part_in_r²SCAN_eV": 2.64, "final-state_part_in_r²SCAN_eV": -2.2}], "in_r²SCAN": {"bader_charge_without_and_with_the_hole_e": [-1.35, -1.33], "species'_gain_of_bader_electrons_with_the_hole": 0.37, "correction_for_the_hole's_images_already_included_eV": 3.04}}, {"line": "C 1s", "atom": "C2", "which_is": "C in aniline, bonded to 2 C and N, and to C of the surface", "atoms_like_it_with_itself": 1, "bond_lengths_ang": {"C": [1.51, 1.59], "N": [1.55], "surface C": [1.58]}, "height_over_the_clean_face's_outermost_heavy_atom_ang": 1.2, "binding_energy_eV": {"r²SCAN": 292.01, "HSE06": 292.14, "PBEsol": 292.1}, "shifts": [{"from": "the substrate's own line", "eV": {"r²SCAN": 4.2, "HSE06": 4.24, "PBEsol": 3.99}, "initial-state_part_in_r²SCAN_eV": 3.49, "final-state_part_in_r²SCAN_eV": 0.71}, {"from": "free aniline's C bonded to N and 2 C", "eV": {"r²SCAN": 0.67, "HSE06": 0.73, "PBEsol": 0.69}, "initial-state_part_in_r²SCAN_eV": 2.55, "final-state_part_in_r²SCAN_eV": -1.88}], "in_r²SCAN": {"bader_charge_without_and_with_the_hole_e": [0.28, -0.66], "species'_gain_of_bader_electrons_with_the_hole": 0.71, "correction_for_the_hole's_images_already_included_eV": 3.07}}, {"line": "C 1s", "atom": "C3", "which_is": "C in aniline, bonded to H and 2 C, and to Si of the surface", "atoms_like_it_with_itself": 2, "bond_lengths_ang": {"H": [1.09], "C": [1.5, 1.57], "surface Si": [1.91]}, "height_over_the_clean_face's_outermost_heavy_atom_ang": 1.5, "binding_energy_eV": {"r²SCAN": 289.42, "HSE06": 289.47, "PBEsol": 289.57}, "shifts": [{"from": "the substrate's own line", "eV": {"r²SCAN": 1.62, "HSE06": 1.58, "PBEsol": 1.47}, "initial-state_part_in_r²SCAN_eV": 0.84, "final-state_part_in_r²SCAN_eV": 0.78}, {"from": "free aniline's C bonded to H and 2 C (the one at 289.69 eV in r²SCAN, 1.39 and 1.39 Å from its heavy neighbours)", "eV": {"r²SCAN": -0.27, "HSE06": -0.27, "PBEsol": -0.2}, "initial-state_part_in_r²SCAN_eV": 1.36, "final-state_part_in_r²SCAN_eV": -1.63}], "in_r²SCAN": {"bader_charge_without_and_with_the_hole_e": [-0.63, -1.34], "species'_gain_of_bader_electrons_with_the_hole": 0.41, "range_of_the_like_atoms'_initial-state_shifts_from_this_one_eV": [0.0, 0.1], "correction_for_the_hole's_images_already_included_eV": 3.09}}, {"line": "C 1s", "atom": "C4", "which_is": "C in aniline, bonded to H and 2 C, and to C of the surface", "atoms_like_it_with_itself": 1, "bond_lengths_ang": {"H": [1.09], "C": [1.57, 1.59], "surface C": [1.64]}, "height_over_the_clean_face's_outermost_heavy_atom_ang": 1.2, "binding_energy_eV": {"r²SCAN": 290.71, "HSE06": 290.8, "PBEsol": 290.82}, "shifts": [{"from": "the substrate's own line", "eV": {"r²SCAN": 2.91, "HSE06": 2.91, "PBEsol": 2.72}, "initial-state_part_in_r²SCAN_eV": 2.25, "final-state_part_in_r²SCAN_eV": 0.66}, {"from": "free aniline's C bonded to H and 2 C (the one at 290.07 eV in r²SCAN, 1.39 and 1.39 Å from its heavy neighbours)", "eV": {"r²SCAN": 0.64, "HSE06": 0.66, "PBEsol": 0.69}, "initial-state_part_in_r²SCAN_eV": 2.5, "final-state_part_in_r²SCAN_eV": -1.86}], "in_r²SCAN": {"bader_charge_without_and_with_the_hole_e": [0.06, -0.86], "species'_gain_of_bader_electrons_with_the_hole": 0.7, "correction_for_the_hole's_images_already_included_eV": 3.06}}, {"line": "C 1s", "atom": "C5", "which_is": "C in aniline, bonded to H and 2 C", "atoms_like_it_with_itself": 2, "bond_lengths_ang": {"H": [1.09], "C": [1.34, 1.51]}, "height_over_the_clean_face's_outermost_heavy_atom_ang": 2.4, "binding_energy_eV": {"r²SCAN": 289.69, "HSE06": 289.77, "PBEsol": 289.8}, "shifts": [{"from": "the substrate's own line", "eV": {"r²SCAN": 1.88, "HSE06": 1.87, "PBEsol": 1.7}, "initial-state_part_in_r²SCAN_eV": 1.08, "final-state_part_in_r²SCAN_eV": 0.8}, {"from": "free aniline's C bonded to H and 2 C (the one at 289.86 eV in r²SCAN, 1.39 and 1.40 Å from its heavy neighbours)", "eV": {"r²SCAN": -0.17, "HSE06": -0.14, "PBEsol": -0.16}, "initial-state_part_in_r²SCAN_eV": 1.44, "final-state_part_in_r²SCAN_eV": -1.61}], "in_r²SCAN": {"bader_charge_without_and_with_the_hole_e": [-0.1, -1.23], "species'_gain_of_bader_electrons_with_the_hole": 0.38, "range_of_the_like_atoms'_initial-state_shifts_from_this_one_eV": [0.0, 0.12], "correction_for_the_hole's_images_already_included_eV": 3.27}}, {"line": "Si 2p3/2", "atom": "Si6", "which_is": "surface Si bonded to 3 C, and to C of the species", "atoms_like_it_with_itself": 1, "bond_lengths_ang": {"C": [1.8, 1.83, 1.94], "species C": [1.88]}, "height_over_the_clean_face's_outermost_heavy_atom_ang": -0.1, "binding_energy_eV": {"r²SCAN": 104.74, "HSE06": 104.76, "PBEsol": 104.82}, "shifts": [{"from": "the substrate's own line", "eV": {"r²SCAN": -0.79, "HSE06": -0.81, "PBEsol": -0.75}, "initial-state_part_in_r²SCAN_eV": -0.98, "final-state_part_in_r²SCAN_eV": 0.19}], "in_r²SCAN": {"bader_charge_without_and_with_the_hole_e": [2.78, 1.92], "correction_for_the_hole's_images_already_included_eV": 2.89}}, {"line": "Si 2p3/2", "atom": "Si7", "which_is": "surface Si bonded to 3 C, and to C of the species", "atoms_like_it_with_itself": 1, "bond_lengths_ang": {"C": [1.82, 1.88, 1.92], "species C": [1.91]}, "height_over_the_clean_face's_outermost_heavy_atom_ang": -0.1, "binding_energy_eV": {"r²SCAN": 105.32, "HSE06": 105.34, "PBEsol": 105.37}, "shifts": [{"from": "the substrate's own line", "eV": {"r²SCAN": -0.22, "HSE06": -0.22, "PBEsol": -0.2}, "initial-state_part_in_r²SCAN_eV": -0.36, "final-state_part_in_r²SCAN_eV": 0.14}], "in_r²SCAN": {"bader_charge_without_and_with_the_hole_e": [2.74, 1.69], "correction_for_the_hole's_images_already_included_eV": 2.92}}, {"line": "C 1s", "atom": "C8", "which_is": "surface C bonded to 3 Si, and to C of the species", "atoms_like_it_with_itself": 1, "bond_lengths_ang": {"Si": [1.85, 1.91, 1.92], "species C": [1.58]}, "height_over_the_clean_face's_outermost_heavy_atom_ang": 0.0, "binding_energy_eV": {"r²SCAN": 288.81, "HSE06": 288.93, "PBEsol": 289.05}, "shifts": [{"from": "the substrate's own line", "eV": {"r²SCAN": 1.01, "HSE06": 1.03, "PBEsol": 0.95}, "initial-state_part_in_r²SCAN_eV": 0.88, "final-state_part_in_r²SCAN_eV": 0.13}], "in_r²SCAN": {"bader_charge_without_and_with_the_hole_e": [-2.0, -1.96], "correction_for_the_hole's_images_already_included_eV": 2.91}}, {"line": "C 1s", "atom": "C9", "which_is": "surface C bonded to 3 Si, and to C of the species", "atoms_like_it_with_itself": 1, "bond_lengths_ang": {"Si": [1.89, 1.89, 1.97], "species C": [1.64]}, "height_over_the_clean_face's_outermost_heavy_atom_ang": 0.1, "binding_energy_eV": {"r²SCAN": 289.25, "HSE06": 289.38, "PBEsol": 289.46}, "shifts": [{"from": "the substrate's own line", "eV": {"r²SCAN": 1.44, "HSE06": 1.49, "PBEsol": 1.36}, "initial-state_part_in_r²SCAN_eV": 1.52, "final-state_part_in_r²SCAN_eV": -0.08}], "in_r²SCAN": {"bader_charge_without_and_with_the_hole_e": [-2.04, -1.96], "correction_for_the_hole's_images_already_included_eV": 2.88}}, {"line": "Si 2p3/2", "atom": "Si10", "which_is": "surface Si bonded to 3 C, and to N of the species", "atoms_like_it_with_itself": 1, "bond_lengths_ang": {"C": [1.77, 1.83, 1.89], "species N": [1.98]}, "height_over_the_clean_face's_outermost_heavy_atom_ang": -0.1, "binding_energy_eV": {"r²SCAN": 105.52, "HSE06": 105.58, "PBEsol": 105.55}, "shifts": [{"from": "the substrate's own line", "eV": {"r²SCAN": -0.01, "HSE06": 0.01, "PBEsol": -0.02}, "initial-state_part_in_r²SCAN_eV": -0.2, "final-state_part_in_r²SCAN_eV": 0.19}], "in_r²SCAN": {"bader_charge_without_and_with_the_hole_e": [2.78, 1.96], "correction_for_the_hole's_images_already_included_eV": 2.88}}], "agreement_of_the_functionals": {"shifts_whose_sign_they_agree_on": 13, "shifts_whose_sign_they_disagree_on": 0, "other_shifts_within_0.1_eV_of_zero_in_one_or_more": 1, "their_mean_span": "0.10 eV, or 9% of the shifts' mean size"}, "clean_face's_top_atoms'_binding_energies_in_r²SCAN_eV": ["C bonded to 3 Si, 0.0 Å deep: 287.25", "Si bonded to 3 C, 0.3 Å deep: 105.29", "Si bonded to 4 C, 1.5 Å deep: 105.42", "C bonded to 4 Si, 1.5 Å deep: 287.97"], "structure": {"about": "In Å, with z along the outward normal. The atoms with lines are numbered, and the rest of the species and the slab's nearest atoms follow.", "cell_ang": [[10.652, 0.0, 0.0], [0.0, 10.068, 0.0], [0.0, 0.0, 23.0]], "atoms": ["N1 0.00 0.00 0.00", "C2 0.03 1.55 -0.09", "C3 -0.08 4.24 0.19", "C4 -1.53 3.70 -0.04", "C5 0.68 2.12 1.15", "Si6 -2.57 1.32 -1.36", "Si7 1.01 3.91 -1.34", "C8 0.90 1.99 -1.32", "C9 -2.38 4.46 -1.21", "Si10 -0.88 -1.09 -1.40", "C 0.60 3.46 1.27", "C -1.46 2.11 -0.07", "H -0.43 -0.25 0.89", "H 0.99 -0.31 0.01", "H 1.20 1.48 1.85", "H 1.09 3.97 2.09", "H -0.10 5.31 0.41", "H -2.09 3.94 0.87", "H -1.84 1.79 0.91", "C -2.55 -0.48 -1.32", "C 2.72 4.52 -1.30", "C -0.71 -2.91 -1.30", "C -4.25 2.05 -1.40", "Si 2.59 1.26 -1.54", "C 0.12 4.54 -2.87", "C 0.13 -0.50 -2.88", "Si -2.26 6.33 -1.48", "Si -4.12 3.77 -1.52", "Si 0.08 1.37 -2.94", "C -1.66 2.00 -2.92", "Si -1.61 3.86 -2.92", "C 2.77 -0.47 -1.26", "Si -3.40 -1.14 -2.76", "Si -0.77 -1.15 -4.40", "Si -5.21 1.38 -2.80", "Si 3.66 3.90 -2.76", "Si -2.57 1.35 -4.41", "Si 0.13 -3.63 -2.80", "Si 2.94 6.26 -1.52", "Si 1.03 3.91 -4.40", "Si 1.89 -1.13 -2.81", "C 1.02 2.01 -4.41", "C 3.65 2.02 -2.82"]}, "run_times": ["the ground state of a slab in VASP, in PBEsol and then r²SCAN, with its answer to a field (126 atoms): 518 s on 16 vCPUs (Intel Xeon).", "the ground state of a slab in VASP, in PBEsol and then r²SCAN and then HSE06 (126 atoms): 747 s on 16 vCPUs (Intel Xeon).", "a core hole of a slab in VASP, in PBEsol and then r²SCAN, 10 runs (126 atoms): 233 to 443 s each on 16 vCPUs (AMD EPYC, Intel Xeon).", "a core hole of a slab in VASP, in PBEsol and then r²SCAN and then HSE06, 10 runs (126 atoms): 431 to 862 s each on 16 vCPUs (AMD EPYC, Intel Xeon)."]}